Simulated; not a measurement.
{"formula": "BaZn11", "space_group": "I4_1/amd", "property": "Bader charges", "method": {"name": "r²SCAN, with Bader's analysis of the density", "program": "our DFT code", "known_error": "In our tests on over 100 crystals, our DFT code's and VASP's mean charges of an element differed by 0.01 e in the median, and by about 0.3 e at most, in perchlorates, where our DFT code's match a calculation with all the electrons."}, "notes": ["Sites are numbered by element in the order of the structure's list, and are given only where an element's atoms differ by 0.05 e or more.", "A Bader charge is not an oxidation state: in a salt it's usually smaller, and in an alloy it also counts how the atoms share the space.", "Our own script averages the atoms' charges, and gives any maximum of the density on a bond between two like atoms of a non-metal or metalloid to those atoms.", "Electrons between the atoms, as in an electride, count as an atom's unless the density has a maximum there."], "values": {"mean_charges_e": {"Ba": 1.14, "Zn": -0.1}, "charges_of_unlike_sites_e": {"Zn1": -0.01, "Zn2": -0.17, "Zn3": -0.1}, "mean_basin_volumes_Å3": {"Ba": 24.3, "Zn": 15.8}}, "structure": {"origin_choice": 2, "cell": {"a": 10.703, "c": 6.905}, "sites": [["Ba", "4a", 0, 0.75, 0.125], ["Zn", "4b", 0, 0.25, 0.375], ["Zn", "8d", 0, 0, 0.5], ["Zn", "32i", 0.1243, 0.0427, 0.1854]], "relaxed_in": "r²SCAN", "starting_structure": "a calculated one from the Alexandria database"}, "ground_state": {"method": "r²SCAN", "program": "our DFT code", "energy_above_hull_meV_per_atom": 29, "magnetic_order": "none"}, "run_times": {"this_property": ["Our DFT code, r²SCAN single point with Bader charges (24 atoms, 256 k-points): 33 s on 16 vCPUs (Intel Xeon)."]}}